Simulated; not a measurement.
{"formula": "Co(AsF6)2", "space_group": "P-1", "property": "Bader charges", "method": {"name": "r²SCAN+U+rVV10 (U = 2.3 eV on Co), with Bader's analysis of the density", "program": "our DFT code", "known_error": "In our tests on over 100 crystals, our DFT code's and VASP's mean charges of an element differed by 0.01 e in the median, and by about 0.3 e at most, in perchlorates, where our DFT code's match a calculation with all the electrons."}, "notes": ["Sites are numbered by element in the order of the structure's list, and are given only where an element's atoms differ by 0.05 e or more.", "A Bader charge is not an oxidation state: in a salt it's usually smaller, and in an alloy it also counts how the atoms share the space.", "Our own script averages the atoms' charges, and gives any maximum of the density on a bond between two like atoms of a non-metal or metalloid to those atoms.", "The remaining notes are on the crystal's structure and ground state.", "In our tests on five chlorides and bromides, the gap in r²SCAN with a U was up to 1.5 eV too narrow. We have tested no fluoride, whose gap may be several eV too narrow.", "r²SCAN+U+rVV10 can choose the wrong magnetic order, or give one to a crystal that really has none."], "structure": {"cell": {"a": 4.825, "b": 5.192, "c": 8.333, "alpha": 74.59, "beta": 89.95, "gamma": 62.34}, "sites": [["Co", "1a", 0, 0, 0], ["As", "2i", 0.2591, 0.5064, 0.7382], ["F", "2i", 0.0196, 0.2719, 0.4316], ["F", "2i", 0.0031, 0.7215, 0.866], ["F", "2i", 0.0756, 0.2699, 0.7962], ["F", "2i", 0.4358, 0.7282, 0.7141], ["F", "2i", 0.4789, 0.7344, 0.0645], ["F", "2i", 0.4843, 0.7369, 0.3586]], "relaxed_in": "r²SCAN+U+rVV10 (U = 2.3 eV on Co)", "starting_structure": "a guess, made by putting other elements into another crystal's structure, and relaxing or resizing it with learned potentials"}, "values": {"mean_charges_e": {"Co": 1.62, "As": 3.26, "F": -0.68}, "charges_of_unlike_sites_e": {"F1": -0.64, "F2": -0.7, "F3": -0.7, "F4": -0.66, "F5": -0.71, "F6": -0.65}, "mean_basin_volumes_Å3": {"Co": 9.2, "As": 5.1, "F": 13.1}}, "ground_state": {"method": "r²SCAN+U+rVV10", "program": "our DFT code", "energy_above_hull_meV_per_atom": 0, "magnetic_order": "antiferromagnetic"}, "run_times": {"this_property": ["Our DFT code, r²SCAN+U+rVV10 single point with Bader charges (30 atoms, 128 k-points, spin-polarised): 1.8 min on 16 vCPUs (AMD EPYC)."]}}